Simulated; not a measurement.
{"formula": "Mg7In2Al2", "space_group": "C2/m", "property": "electric field gradients and quadrupole couplings", "method": {"name": "r²SCAN", "program": "dft", "known_error": "In our tests on 74 crystals, 83 quadrupole couplings of various elements lay typically 10% from the measured ones, and within 25% four times in five, though small ones can be far off."}, "notes": ["The gradients are for atoms at rest. Vzz is the tensor's principal value of largest size. A coupling is the size of eQVzz/h, for the isotope's tabulated quadrupole moment Q (Stone, IAEA, INDC(NDS)-0833, 2021). A site's number counts its element's sites in the structure's order.", "Spin–orbit coupling is left out, which can move the gradients at and beside In. In our tests it moved some heavy elements' by next to nothing, and Bi's in Bi₂Se₃ by over half."], "caution": "Some of these results are doubtful; see the notes after them.", "values": {"sites": {"Mg1": {"Vzz_1e21_V_per_m2": 1.05, "asymmetry": 0.32, "isotope": "25Mg", "quadrupole_coupling_size_MHz": 5.05, "highest_NQR_line_MHz": 1.48}, "Mg2": {"Vzz_1e21_V_per_m2": -0.38, "asymmetry": 0.16, "isotope": "25Mg", "quadrupole_coupling_size_MHz": 1.83, "highest_NQR_line_MHz": 0.546}, "Mg3": {"Vzz_1e21_V_per_m2": -0.67, "asymmetry": 0.1, "isotope": "25Mg", "quadrupole_coupling_size_MHz": 3.23, "highest_NQR_line_MHz": 0.968}, "In": {"Vzz_1e21_V_per_m2": 6.29, "asymmetry": 0.24, "isotope": "115In", "quadrupole_coupling_size_MHz": 117, "highest_NQR_line_MHz": 19.5}, "Al": {"Vzz_1e21_V_per_m2": 1.24, "asymmetry": 0.1, "Vzz_axis": "at 90° to its shortest bond (to Al)", "isotope": "27Al", "quadrupole_coupling_size_MHz": 4.4, "highest_NQR_line_MHz": 1.32}}}, "structure": {"cell": {"a": 7.568, "b": 8.335, "c": 7.928, "beta": 103.86}, "sites": [["Mg", "2a", 0, 0, 0], ["Mg", "4i", 0.1419, 0, 0.4061], ["Mg", "8j", 0.2407, 0.3161, 0.2107], ["In", "4i", 0.3922, 0, 0.151], ["Al", "4h", 0, 0.3274, 0.5]], "relaxed_in": "r²SCAN", "starting_structure": "a calculated one from the Alexandria database"}, "ground_state": {"method": "r²SCAN", "program": "dft", "energy_above_hull_meV_per_atom": 102, "magnetic_order": "none"}, "notes_on_the_results": {"notes": ["By Löwdin's projections, Al's p orbital along the axis of Vzz holds 0.91 electrons, and the two across it 0.99 each on average. These counts move charge from anions to cations, so they compare only between sites with like neighbours, and to about 0.03 electron. In our tests an imbalance of under 0.2 electron followed the gradient poorly.", "At Mg1, Mg2, Mg3 and In, a coarser mesh of k-points may change the gradient by up to a quarter, or by 0.04 × 10²¹ V/m² where it is small."]}, "run_times": {"this_property": ["r²SCAN single point with electric field gradients, 2 runs (11 atoms): 8 s (400 k-points) and 18 s (864 k-points) on 16 vCPUs (AMD EPYC).", "r²SCAN single point (11 atoms, 400 k-points): 13 s on 16 vCPUs (AMD EPYC).", "Together these used 10 vCPU-minutes."]}}